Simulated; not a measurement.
{"material": "amorphous Si₆₀B₂₃Al₁₇ oxynitride with 35% N", "family": "silicate glasses and oxynitrides", "design": {"base": "Si", "second": "Al", "second_percent": 17, "third": "B", "third_percent": 23, "fourth": null, "fourth_percent": 0, "nitrogen": 35}, "nominal_atomic_percent": {"Al": 6.71, "B": 9.08, "N": 21.18, "O": 39.33, "Si": 23.7}, "method": "One cell of this glass, which learned potentials quenched from the melt and DFT then relaxed. One cell's values scatter about the glass's. Springs kept the hot anions from pairing. So fast a quench leaves more disorder than a real glass has, and the composition may really crystallise or unmix. VASP then calculated the cells in r²SCAN+rVV10 at one k-point, without spin. A cell counts as relaxed if no force is over 0.15 eV/Å. A learned potential proposes how the ions follow a strain or a field, and directions in which it slides are pinned. That can leave one cell's modulus a fifth too high. The moduli are Voigt's averages, an upper bound. Neighbours are counted within 1.32 times the cation's usual distance to its three nearest anions, and their means are over the cations. The mean bond length averages each kind of bond's median. The formation energy is from the elements' crystals and molecules, whose runs had their own cutoff and k-meshes, with no correction. The electrons' responses are plain r²SCAN's. The spectrum is of independent electrons on a finer mesh, with the empty bands raised by HSE06's shift. Tauc's line is fitted where α is 30,000 to 200,000 per cm, and no gap is given where it ends well below the cells' lowest transitions. The index is at 633 nm, from ε∞ in a finite field, with that spectrum's dispersion.", "check_against_measurements": {"summary": "Against measurements on dense films and bulk glasses of oxides and oxynitrides, this method's mean error, and its root-mean-square error in a change, were: density 1% low and 5% (45 cases); Young's modulus 18% low and 21% (29 cases); index 1% high and 3% (34 cases); dielectric constant κ 3% low and 37% (76 cases); Tauc gap 13% low and 23% (31 cases, and 1 with no value). Over amorphous materials of all sorts, they were 1% high and 2% for 50 bond lengths, and 1% high and 13% for 53 coordination numbers. No formation energy or thermal conductivity was compared.", "properties": {"density": {"bar": "met", "least_change_taken_as_resolved": "12%"}, "Young's modulus": {"bar": "missed, with an error in a change of 21% (23% among films), against a bar of 11% and 64% for predicting no change", "least_change_taken_as_resolved": "26%"}, "refractive index": {"bar": "missed, with an error in a change of 4.1% among films, against a bar of 3.5% and 19% for predicting no change", "least_change_taken_as_resolved": "7%"}, "dielectric constant κ": {"bar": "missed, with an error in a change of 37% (45% among films), against a bar of 15% and 90% for predicting no change", "least_change_taken_as_resolved": "57%"}, "Tauc gap": {"bar": "missed, with an error in a change of 23%, against a bar of 9% and 39% for predicting no change", "least_change_taken_as_resolved": "26%"}, "mean bond length": {"bar": "missed, with an error in a change of 2.7% among films, against a bar of 2% and 22% for predicting no change", "least_change_taken_as_resolved": "4%"}, "mean coordination number": {"bar": "missed, with an error in a change of 13% (15% among films), against a bar of 10% and 69% for predicting no change", "least_change_taken_as_resolved": "17%"}}}, "caution": "Some of these results are doubtful; see the notes after them.", "atoms_in_the_cell": {"Al": 7, "B": 9, "N": 20, "O": 38, "Si": 22}, "density_g_per_cm3": 2.52, "youngs_modulus_gpa": 106.442, "mean_coordination": 3.737, "mean_bond_length_angstrom": 1.653, "formation_energy_ev_per_atom": -2.183, "static_dielectric_constant": 5.968, "refractive_index": 1.677, "tauc_gap_ev": 5.6, "bulk_modulus_gpa": 74.62, "shear_modulus_gpa": 42.163, "electronic_dielectric_constant": 2.762, "hse06_gap_between_levels_at_gamma_ev": 4.511, "failures": [], "structure_from_the_learned_potential": {"cubic_cell_side_angstrom": 10.59, "positions_angstrom": {"Al": [[3.857, 9.314, 3.485], [10.136, 3.586, 4.815], [7.018, 9.302, 8.281], [7.969, 6.004, 4.182], [10.506, 4.406, 2.429], [0.41, 6.646, 9.699], [3.677, 2.136, 7.119]], "B": [[8.659, 5.694, 0.524], [4.738, 8.275, 1.241], [9.707, 2.423, 6.752], [8.287, 7.156, 9.422], [5.375, 8.99, 5.861], [1.396, 6.861, 1.559], [4.444, 4.094, 4.352], [4.068, 4.013, 0.728], [1.708, 7.065, 5.766]], "N": [[6.154, 1.299, 0.662], [1.617, 5.758, 6.474], [8.983, 1.513, 0.291], [1.862, 6.675, 0.257], [9.118, 8.458, 6.464], [4.547, 2.232, 8.894], [7.215, 6.156, 5.901], [8.649, 10.082, 8.698], [7.507, 7.474, 8.401], [9.197, 6.757, 10.293], [9.91, 1.9, 8.08], [4.356, 7.889, 10.471], [0.668, 10.256, 7.5], [0.385, 8.073, 8.574], [5.623, 10.153, 9.063], [3.746, 0.149, 0.276], [4.778, 0.325, 3.135], [3.27, 2.891, 0.825], [4.143, 4.918, 10.1], [9.228, 2.092, 5.413]], "O": [[4.303, 2.894, 3.763], [9.559, 4.93, 1.132], [2.235, 9.8, 3.365], [8.564, 7.614, 3.974], [1.697, 6.925, 4.419], [1.086, 4.08, 4.126], [1.658, 1.367, 9.579], [9.484, 5.926, 7.118], [10.437, 3.702, 6.57], [7.265, 1.781, 8.866], [6.698, 5.595, 3.136], [2.019, 8.223, 6.359], [9.305, 4.79, 3.864], [0.797, 7.966, 2.056], [1.358, 5.631, 2.355], [0.193, 10.541, 1.843], [4.44, 8.783, 5.062], [6.656, 1.797, 4.458], [4.091, 7.947, 2.373], [3.009, 6.63, 8.528], [0.027, 2.649, 2.288], [3.547, 5.109, 4.103], [1.981, 1.943, 7.087], [5.688, 9.3, 1.272], [8.484, 1.233, 2.687], [7.283, 5.546, 0.568], [10.453, 9.376, 4.169], [3.056, 9.379, 8.534], [8.092, 10.202, 4.694], [0.576, 5.057, 8.895], [4.978, 4.458, 1.673], [6.335, 9.19, 6.629], [5.935, 4.594, 7.903], [3.486, 4.083, 7.549], [4.456, 6.264, 6.505], [5.407, 4.212, 5.323], [4.481, 1.335, 5.825], [7.37, 3.356, 1.873]], "Si": [[8.759, 1.142, 9.153], [5.064, 0.233, 1.469], [8.129, 1.186, 4.434], [3.382, 6.5, 10.113], [5.834, 5.349, 6.409], [4.676, 4.009, 8.784], [6.543, 4.763, 1.807], [7.599, 1.899, 1.28], [0.808, 9.389, 2.865], [1.682, 8.899, 7.826], [3.13, 5.689, 7.24], [4.19, 9.461, 9.708], [8.288, 6.999, 6.903], [5.033, 1.535, 4.301], [3.054, 1.657, 10.39], [0.254, 5.133, 7.358], [5.871, 1.19, 9.496], [9.98, 1.314, 1.696], [9.06, 8.884, 4.8], [9.891, 9.245, 7.856], [0.96, 1.221, 8.086], [1.996, 5.401, 3.889]]}}, "structure_relaxed_by_dft": {"cubic_cell_side_angstrom": 10.57, "positions_angstrom": {"Al": [[3.853, 9.271, 3.473], [10.135, 3.55, 4.778], [7.006, 9.285, 8.27], [7.97, 5.995, 4.168], [10.503, 4.392, 2.421], [0.418, 6.627, 9.666], [3.664, 2.151, 7.107]], "B": [[8.658, 5.635, 0.511], [4.75, 8.249, 1.233], [9.676, 2.42, 6.733], [8.27, 7.127, 9.423], [5.36, 8.947, 5.855], [1.38, 6.862, 1.554], [4.441, 4.093, 4.337], [4.034, 4.002, 0.739], [1.703, 7.067, 5.748]], "N": [[6.135, 1.304, 0.658], [1.622, 5.755, 6.449], [8.961, 1.525, 0.3], [1.862, 6.691, 0.258], [9.105, 8.444, 6.45], [4.527, 2.235, 8.889], [7.222, 6.142, 5.891], [8.632, 10.073, 8.684], [7.501, 7.465, 8.399], [9.192, 6.717, 10.281], [9.883, 1.911, 8.066], [4.357, 7.878, 10.443], [0.669, 10.253, 7.483], [0.391, 8.063, 8.553], [5.61, 10.144, 9.035], [3.734, 0.158, 0.276], [4.764, 0.311, 3.137], [3.219, 2.897, 0.839], [4.126, 4.902, 10.081], [9.197, 2.077, 5.397]], "O": [[4.276, 2.887, 3.763], [9.552, 4.852, 1.105], [2.232, 9.743, 3.332], [8.562, 7.601, 3.953], [1.696, 6.924, 4.399], [1.11, 4.072, 4.125], [1.643, 1.354, 9.566], [9.482, 5.919, 7.127], [10.419, 3.694, 6.542], [7.248, 1.794, 8.849], [6.692, 5.614, 3.118], [2.027, 8.22, 6.344], [9.306, 4.786, 3.854], [0.733, 7.939, 2.055], [1.358, 5.621, 2.344], [0.192, 10.517, 1.82], [4.425, 8.758, 5.052], [6.625, 1.802, 4.44], [4.107, 7.908, 2.368], [3.006, 6.622, 8.508], [0.004, 2.626, 2.36], [3.562, 5.125, 4.085], [1.971, 1.969, 7.075], [5.683, 9.293, 1.264], [8.454, 1.211, 2.685], [7.274, 5.49, 0.549], [10.42, 9.401, 4.161], [3.058, 9.369, 8.512], [8.037, 10.172, 4.688], [0.603, 5.029, 8.879], [4.954, 4.452, 1.677], [6.322, 9.136, 6.624], [5.94, 4.58, 7.887], [3.495, 4.082, 7.52], [4.474, 6.268, 6.494], [5.411, 4.206, 5.305], [4.465, 1.322, 5.828], [7.332, 3.339, 1.922]], "Si": [[8.742, 1.153, 9.14], [5.046, 0.241, 1.471], [8.091, 1.177, 4.425], [3.377, 6.49, 10.094], [5.842, 5.338, 6.392], [4.677, 4.003, 8.771], [6.519, 4.753, 1.81], [7.573, 1.902, 1.288], [0.79, 9.366, 2.852], [1.682, 8.895, 7.81], [3.135, 5.692, 7.212], [4.186, 9.454, 9.689], [8.285, 6.984, 6.901], [5.003, 1.525, 4.298], [3.033, 1.668, 10.378], [0.272, 5.111, 7.338], [5.856, 1.194, 9.477], [9.95, 1.308, 1.704], [9.035, 8.873, 4.791], [9.875, 9.239, 7.841], [0.949, 1.239, 8.068], [2.007, 5.398, 3.874]]}}, "notes_on_the_results": {"known_limit": "Over the 6 cells of amorphous Si₆₀B₂₃Al₁₇ oxynitride with 35% N, 8 of the 54 B atoms have only two neighbours. The learned potential's fast quench often leaves such atoms, so boron's coordination here, and the properties that depend on it, needn't be a real glass's."}, "run_times": ["melt and quench on the learned potential PET-MAD-S 1.6 (with VASP's single points, to correct its pressure), 6 runs (96 to 104 atoms): 4,041 to 5,951 s each on 4 vCPUs (AMD EPYC).", "r²SCAN+rVV10 relaxation in VASP, 6 runs (96 to 104 atoms): 115 to 322 s each on 16 vCPUs (AMD EPYC, Intel Xeon).", "r²SCAN response to a field in VASP, 4 runs (96 to 101 atoms): 503 to 702 s each on 16 vCPUs (AMD EPYC).", "r²SCAN+rVV10 force constants in VASP, 4 runs (96 to 101 atoms): 294 to 602 s each on 16 vCPUs (AMD EPYC, Intel Xeon).", "r²SCAN+rVV10 elastic constants in VASP, 6 runs (96 to 104 atoms): 373 to 671 s each on 16 vCPUs (AMD EPYC, Intel Xeon).", "HSE06 levels in VASP, 4 runs (96 to 101 atoms): 61 to 114 s each on 16 vCPUs (AMD EPYC, Intel Xeon).", "r²SCAN optical spectrum in VASP, 4 runs (96 to 101 atoms): 239 to 571 s each on 16 vCPUs (AMD EPYC, Intel Xeon)."]}